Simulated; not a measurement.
{"formula": "YPdAs2", "space_group": "P4/nmm", "property": "optical response and colour of a metal", "method": {"name": "r²SCAN", "program": "dft", "known_error": "In our tests on 21 metals, its reflectance near 633 nm missed the measured one by 4 percentage points in the median, but by 19 to 28 in copper, TiN and AuAl₂, and in an earlier test by 38 in VN."}, "notes": ["The spectrum is that of independent particles, without local fields or spin–orbit coupling. The free electrons' damping isn't calculated, but taken as 0.1 eV. The transitions between bands are smeared by 0.1 eV, and their lifetimes, which would smooth peaks and dips, are left out.", "A reflectance is a flat surface's at normal incidence, and the colour is that of its mirror reflection in daylight. They and ε are means over polarisations. The film is free-standing and has that mean ε, and the sunlight is AM1.5G. The sphere is far smaller than the wavelength, and a value for a range is a mean over photon energy.", "The lowest plasmon is taken as the first energy at which ε₁ rises through zero with an ε₂ under 2, or under 5 if that zero is sharp. The strongest peak of energy loss can lie far higher. Over 8 eV ε₁ often grazes zero, so the plasmon can be many eV wide, and another zero could have counted. Its energy hasn't been tested against measurement."], "values": {"unscreened_plasma_energy_of_free_electrons_eV": 4.41, "least_unscreened_plasma_energy_over_polarisations_eV": 2.88, "polarisation_of_plasmon_and_onset": "across c", "lowest_plasmon_eV": 16.7, "interband_onset_eV": null, "reflectance_percent": {"450 nm": 44, "550 nm": 43, "633 nm": 59, "650 nm": 61}, "permittivity_at_633_nm": {"ε1": -3.2, "ε2": 7.0}, "interband_ε2": {"0.5 eV": 118, "0.75 eV": 65, "1 eV": 46, "1.25 eV": 24, "1.5 eV": 8.5, "2 eV": 7.2, "3 eV": 10, "5 eV": 6.2}, "plasmonic_quality_−ε1/ε2_at_633_nm": 0.46, "colour_CIELAB": {"L*": 74, "a*": 9, "b*": 3, "C*": 10}, "sunlight_absorbed_by_an_opaque_piece_percent": 36, "daylight_through_a_10_nm_film_percent": 43, "width_of_hyperbolic_range_eV": 0.0, "absorption_of_a_small_sphere_in_water_um2_per_um3": {"400 to 700 nm": 22, "700 to 1350 nm": 5.1}, "mean_interband_ε2_from_800_to_2500_nm": 47}, "structure": {"origin_choice": 2, "cell": {"a": 4.031, "c": 9.669}, "sites": [["Y", "2c", 0.25, 0.25, 0.2677], ["Pd", "2a", 0.75, 0.25, 0], ["As", "2b", 0.75, 0.25, 0.5], ["As", "2c", 0.25, 0.25, 0.8369]], "relaxed_in": "r²SCAN", "starting_structure": "a calculated one from the Alexandria database"}, "ground_state": {"method": "r²SCAN", "program": "dft", "energy_above_hull_meV_per_atom": 126, "magnetic_order": "none"}, "notes_on_the_results": {"notes": ["The free electrons' plasma energy is 4.41 eV (5.0 across c and 2.9 along c). The plasmon is given for light polarised across c, where the crystal conducts best. That polarisation's ε₁ first rises through zero at 5.03 eV, but with an ε₂ of 5.1 that is too damped to count as a plasmon. The lowest zero that is sharp, or has little loss, is the plasmon at 16.70 eV.", "Up to 8 eV, the mean ε₂ of the transitions between bands has a local peak of 11 at 2.6 eV. For light polarised across c, the ε₂ of the transitions between bands is already over 1 at 0.3 eV, the lowest energy that is looked at, so no onset is given. A clear window, in which it stays under 1 just above the plasmon, is looked for only where the plasmon lies under 5 eV.", "At 633 nm, by axis, ε is −8.4 + 5.9i across c and 7.1 + 9.4i along c. Depending on the polarisation, it reflects 71% across c and 35% along c, a contrast of 36 points.", "Between 0.5 and 5 eV, a small sphere of it in water absorbs with its most prominent peak at 2.12 eV, where its cross-section for each volume is 27 μm² per μm³ and ε is −4.0 + 6.5i for the polarisation that absorbs most. By 5 eV that cross-section has risen further, to 62. The sphere's plasmon needs ε₁ near −3.5 and a small ε₂.", "From 1.68 eV to 4.36 eV, ε₁ is negative for one polarisation and positive for another, and that is the widest of several such stretches. But to count as hyperbolic it has to be larger in size than ε₂ in both, and no such range is 0.05 eV wide. Within that stretch it comes nearest at 1.92 eV, where ε is −9.5 + 5.9i across c and 6.5 + 8.4i along c."]}, "run_times": {"this_property": ["r²SCAN single point with independent-particle optics (8 atoms, 384 k-points, 192-point k-mesh for the optics, 128 bands, k·p interpolation between the k-points): 66 s on 4 vCPUs (Intel Xeon)."]}}